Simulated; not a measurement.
{"material": "amorphous Hf₈₅Al₁₅ oxynitride with 22% N", "nominal_atomic_percent": {"Al": 5.49, "Hf": 31.09, "N": 13.95, "O": 49.47}, "how_its_cells_were_made": "The learned potential PET-MAD-S 1.6 cooled 6 melts of about 99 atoms (starting temperature 4200 to 4500 K) at 92 to 300 K/ps, with its pressure corrected to DFT's, to 45% of their starting temperature, and then to 300 K in a few ps. VASP, in r²SCAN+rVV10 without spin, then relaxed each glass's atoms and volume at 0 K. Springs kept the hot anions from pairing. So fast a quench leaves more disorder than a real glass has, and the composition may really crystallise or unmix.", "cell": "Number 3 of 6. One cell's values scatter about the glass's.", "atoms_in_the_cell": {"Al": 5, "Hf": 32, "N": 15, "O": 49}, "structure": {"method": "A learned potential's quench, last relaxed in r²SCAN+rVV10 by our DFT code.", "cubic_cell_side_angstrom": 10.803, "positions_angstrom": {"Al": [[6.61, 8.36, 2.32], [0.51, 10.09, 0.57], [0.18, 8.59, 9.27], [9.83, 0.61, 4.23], [9.32, 8.36, 3.29]], "Hf": [[8.39, 1.43, 10.08], [4.33, 6.55, 3.8], [2.35, 4.18, 4.03], [2.65, 5.54, 9.87], [0.62, 2.66, 10.56], [4.49, 4.41, 6.66], [4.38, 9.62, 3.64], [5.59, 6.49, 0.68], [4.4, 3.4, 1.73], [9.04, 8.63, 6.87], [3.49, 1.18, 6.06], [10.57, 0.8, 7.37], [8.35, 2.99, 5.77], [7.03, 5.29, 8.29], [2.05, 6.78, 6.78], [5.13, 8.42, 6.98], [8.18, 4.45, 0.17], [3.01, 10.37, 8.75], [10.36, 5.69, 8.58], [5.63, 10.64, 0.58], [1.12, 8.79, 4.04], [10.19, 5.94, 4.93], [10.07, 3.07, 2.64], [7.01, 4.61, 3.22], [3.14, 8.58, 0.81], [8.51, 7.87, 10.74], [6.99, 6.63, 5.35], [4.91, 2.53, 9.47], [0.35, 5.87, 1.71], [6.64, 0.37, 7.45], [2.16, 0.71, 2.55], [6.62, 1.11, 3.75]], "N": [[3.02, 5.7, 5.33], [6.52, 6.57, 3.07], [0.34, 4.59, 3.75], [4.63, 7.89, 2.07], [6.33, 10.11, 2.83], [7.12, 9.2, 7.29], [9.92, 9.29, 10.65], [8.59, 1.97, 3.8], [9.53, 2.73, 0.52], [8.39, 4.88, 4.78], [3.75, 10.43, 1.8], [5.38, 8.15, 5.05], [10.73, 7.2, 3.24], [3.58, 5.06, 2.62], [7.19, 6.17, 10.18]], "O": [[8.75, 4.63, 2.14], [4.78, 0.6, 4.62], [0.89, 4.42, 9.52], [3.15, 3.07, 5.57], [10.61, 9.59, 7.86], [5.73, 6.46, 7.14], [2.9, 8.06, 3.96], [8.86, 4.46, 8.91], [1.65, 9.49, 10.02], [5.86, 2.86, 3.16], [1.87, 0.56, 7.14], [6.06, 0.73, 9.34], [1.82, 6.73, 0.73], [4.56, 10.49, 7.24], [3.02, 5.33, 7.9], [4.7, 2.31, 7.33], [10.13, 9.89, 3.4], [0.51, 7.85, 5.76], [9.78, 6.1, 0.2], [8.36, 8.09, 1.95], [5.58, 5.09, 4.92], [7.59, 0.35, 0.64], [3.0, 2.46, 2.87], [10.58, 1.39, 9.28], [5.21, 4.43, 8.7], [3.14, 8.36, 7.44], [1.42, 9.36, 1.92], [7.0, 1.37, 5.74], [8.46, 0.94, 8.06], [1.18, 7.04, 8.86], [6.9, 3.85, 6.88], [1.06, 0.95, 0.85], [9.48, 7.57, 8.76], [3.56, 3.89, 10.66], [4.28, 9.58, 10.13], [8.62, 7.9, 4.86], [3.18, 1.38, 9.41], [8.35, 6.51, 6.93], [5.04, 1.79, 0.64], [0.28, 5.49, 6.74], [6.18, 4.53, 1.2], [0.88, 3.88, 1.41], [6.53, 8.47, 0.43], [4.06, 6.91, 10.32], [2.36, 10.56, 4.37], [10.13, 2.5, 6.38], [0.38, 1.53, 3.5], [9.63, 10.58, 5.8], [7.09, 3.0, 9.99]]}}, "density": {"method": "The volume that VASP's r²SCAN+rVV10 gave after the learned potential's quench.", "known_error": "It was 4% from the measured density (root mean square) in 45 oxide glasses and dense films.", "g_per_cm3": 9.01}, "thermal_conductivity": {"method": "Calculated by the harmonic theory of Allen and Feldman, in r²SCAN+rVV10 without spin, by our plane-wave PAW DFT code. That relaxed the cell's atoms again at its volume, to 0.003 eV/Å, and found its force constants by perturbation theory, at 500 eV and Γ. They were interpolated to 4×4×4 wavevectors, with the long-ranged forces of the Born charges. A mode's diffusivity sums its couplings to the others by the heat flux, and we gave that sum's delta function a Gaussian's standard deviation of 1.2 meV, which is four spacings of the lower half of the modes. The modes have Bose–Einstein statistics, and the structure is frozen at every temperature. Anharmonicity, the long free paths of sound waves, any electrons' heat and a film's interfaces are left out.", "known_error": "It usually reads low, and it failed its check on films. For about 55 bulk oxide glasses at room temperature, it gave a median 0.8 of the measured value, and 0.65 to 1.1 for eight in ten. About a quarter of those were measured as diffusivities, which we multiplied by our own heat capacities. For 19 oxide and nitride films the median was 0.8 too, but that range was 0.5 to 1.6, and it predicted the changes between one laboratory's films no better than assuming none. In–Zn and In–Ga–Zn oxides read 0.45 to 0.75, and no oxide of Hf or Zr could be checked. Other temperatures are nearly unchecked, and the cold values can be much lower still, as Si₃N₄'s was at 100 K.", "at_300_k_w_per_m_k": 0.788, "along_x_y_and_z_at_300_k_w_per_m_k": [0.776, 0.828, 0.761], "by_temperature_w_per_m_k": {"100 K": 0.379, "150 K": 0.522, "200 K": 0.637, "250 K": 0.724, "300 K": 0.788, "400 K": 0.87, "500 K": 0.917, "600 K": 0.945}}, "dielectric_response": {"method": "Perturbation theory in r²SCAN+rVV10 by our DFT code, on a shifted 2×2×2 mesh, with the ions' part from the harmonic modes at Γ. One soft mode can dominate that part in a cell.", "known_error": "These weren't themselves checked against measurements. In 356 oxide cells both constants were a median 2% above those of a method in VASP, whose static constant erred by about 25% against measured oxides. That one was 1.6 to 1.8 times too high for five of nine films with much La or Zr, and only 0.4 to 0.6 of the four highest measured constants, those of Nb₂O₅, SrTa₂O₆, LaLuO₃ and a bismuth borate.", "electronic_dielectric_constant": 4.87, "static_dielectric_constant": 20.4, "mean_born_charges_e": {"Al": 2.91, "Hf": 4.87, "N": -3.08, "O": -2.53}}, "notes_on_the_results": {"remarks": ["1 of the 6 melts showed Bragg peaks at first, and ended amorphous only when cooled again, faster."]}, "run_times": ["r²SCAN+rVV10 relaxation, perturbation theory with a field and Allen–Feldman sums in our DFT code (101 atoms): 828 s on 16 vCPUs (AMD EPYC)."]}